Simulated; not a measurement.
{"formula": "Sr4BiAsO", "space_group": "I4mm", "property": "piezoelectric response", "method": {"name": "r²SCAN+rVV10, from the Berry phases and stresses of strained cells, the Born charges and the vibrations at Γ, at 0 K, with the response to a field in r²SCAN", "program": "dft", "known_error": "In our tests of r²SCAN on three crystals like wurtzite, d₃₃ was 2 to 20% from the measured one, and a soft crystal's coefficients, or those whose electrons' and atoms' parts largely cancel, can be much further off."}, "notes": ["The coefficients are the independent ones of one domain, in Voigt's notation, with x along a and y in the plane of a and b. e is for a held strain, and d for a free crystal. Both change sign in the inverted crystal.", "The values leave out spin–orbit coupling.", "The remaining notes are on the crystal's structure and ground state.", "Without spin–orbit coupling, the gap in r²SCAN+rVV10 of a compound of Pb, Bi or Po can be far wider than the real one, as it is in PbTe and Bi₂Te₃.", "With spin–orbit coupling a gap in r²SCAN+rVV10 is usually too narrow, so it needn't be nearer the real one than the gap without."], "structure": {"cell": {"a": 4.888, "c": 17.271}, "sites": [["Sr", "2a", 0, 0, 0], ["Sr", "2a", 0, 0, 0.3514], ["Sr", "4b", 0, 0.5, 0.1586], ["Bi", "2a", 0, 0, 0.8036], ["As", "2a", 0, 0, 0.5315], ["O", "2a", 0, 0, 0.143]], "relaxed_in": "r²SCAN+rVV10", "starting_structure": "a calculated one, made by putting other elements into a structure from the Materials Project or the Crystallography Open Database and relaxing it with the learned potential PET-OMat"}, "values": {"largest_longitudinal_e_C_per_m2": 0.59, "largest_longitudinal_d_pC_per_N": 9.3, "largest_shear_d_pC_per_N": 9.2, "size_of_hydrostatic_d_pC_per_N": 4.4, "largest_longitudinal_g_mV_m_per_N": 72.1, "largest_thickness_coupling_k2_percent": 3.6, "largest_shear_thickness_coupling_k2_percent": 1.7, "largest_clamped_film_e31f_C_per_m2": 0.26, "largest_harvesting_figure_GPa": 0.51, "e_C_per_m2": {"e15": -0.02, "e31": -0.07, "e33": 0.59}, "d_pC_per_N": {"d15": -0.6, "d31": -2.5, "d33": 9.3}, "elastic_constants_GPa": {"C11": 93.0, "C12": 25.4, "C13": 23.2, "C33": 75.5, "C44": 27.6, "C66": 34.6}}, "ground_state": {"method": "r²SCAN+rVV10", "program": "dft", "energy_above_hull_meV_per_atom": 0, "magnetic_order": "none"}, "notes_on_the_results": {"notes": ["The longitudinal e is largest in size along c, at +0.59 C/m². Of that, −0.13 comes from the electrons with the atoms held, and +0.72 from the atoms' shifts.", "A plate's most nearly longitudinal thickness vibration has a coupling k² of up to 3.6%, with the plate's normal along c. Along it, the static permittivity with the cell held is 14.0, and the stiffness against stretching is 75 GPa. A shear thickness vibration's k² is up to 1.7%, with the normal along (x, y, z) = (0.54, 0.00, 0.84). Its motion is along (x, y, z) = (0.81, 0.00, −0.58), with an e of 0.27 C/m² in size and a stiffness at zero field of 29.9 GPa. The static permittivity along that normal is 16.0.", "In a film that its substrate holds in the plane, the transverse coefficient e₃₁,f, which is the charge on its faces for a stretch in the plane, is up to 0.26 C/m² in size, with the film's normal along c. With that normal, e₃₁,f is −0.26 C/m² for any stretch in the plane. Of the −0.26, +0.11 comes from the electrons with the atoms held, and −0.37 from the atoms' shifts. The harvesting figure e₃₁,f²/ε is up to 0.51 GPa, with the normal along c, where the film's relative permittivity is 14.5.", "In size, the largest longitudinal d is 9.3 pC/N, along c. The largest voltage coefficient g of a plate with electrodes on its faces, which is d over the free crystal's permittivity, both along its normal, is 72.1 mV m/N, along c. The largest shear coefficient of any cut is 9.2 pC/N in size, with the field along any direction 35° from c, and the shear in a plane that contains the field. The hydrostatic coefficient, which is the polarisation that an equal pressure on all sides gives, is 4.4 pC/N in size. For a field along the polar axis, in whichever sense gives the larger result, the least of the three principal strain coefficients is −2.5 pC/N."]}, "run_times": {"this_property": ["r²SCAN+rVV10 finite-difference Γ-point phonons with their ground state (7 atoms, 147 k-points): 1.7 min on 16 vCPUs (Intel Xeon).", "r²SCAN DFPT permittivity and Born charges with their ground state (7 atoms, 147 k-points, 1,176-point k-mesh for the density and further k-points of its own for the field's response): 57 s on 16 vCPUs (AMD EPYC).", "r²SCAN+rVV10 single point with Berry-phase polarisation, 3 runs (7 atoms, 7×7×7 k-mesh): 32 to 49 s each on 4 vCPUs (Intel Xeon), summing to 2.1 min.", "r²SCAN+rVV10 single point with Berry-phase polarisation, 2 runs (7 atoms, 7×7×7 k-mesh): 16 to 28 s each on 16 vCPUs (Intel Xeon).", "Together these used 62 vCPU-minutes."]}}